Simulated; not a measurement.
{"formula": "K5US5", "space_group": "C2/m", "property": "electric field gradients and quadrupole couplings", "method": {"name": "r²SCAN+rVV10", "program": "dft", "known_error": "In our tests on 74 crystals, none a known magnet or with a U, 83 quadrupole couplings lay typically 10% from the measured ones, but small ones can be far off, and in four salts with nearly degenerate d orbitals Fe's Mössbauer splittings were mostly 1.6 to 3 times too large."}, "notes": ["The gradients are for atoms at rest. Vzz is the tensor's principal value of largest size. A coupling is the size of eQVzz/h, for the isotope's tabulated quadrupole moment Q (Stone, IAEA, INDC(NDS)-0833, 2021). A site's number counts its element's sites in the structure's order.", "Spin–orbit coupling is left out, which can move the gradients at and beside U. In our tests it moved some heavy elements' by next to nothing, and Bi's in Bi₂Se₃ by over half.", "The gradients are those of the magnetic state, whose order, uneven filling of the orbitals or slight distortion can give a site a gradient or an asymmetry that the structure's symmetry forbids. Where it makes a site's atoms differ, the largest is given. An NQR line leaves out the hyperfine field of that order, which would split it.", "The remaining notes are on the crystal's structure and ground state.", "A partly filled 5f shell has several states in r²SCAN, and a calculation can end in one that is up to 0.1 eV per atom above the lowest, with another gap and another ranking of the magnetic orders.", "The ground state's moments on uranium are the spins alone, without the orbital moments that spin–orbit coupling brings. The real moments on uranium, and their order, may be quite different, or they may vanish.", "r²SCAN puts the filled 5f levels of uranium too high and the empty ones too low, so the real gap may be much wider than r²SCAN's.", "With spin–orbit coupling a gap in r²SCAN+rVV10 is usually too narrow, so it needn't be nearer the real one than the gap without.", "r²SCAN+rVV10 can choose the wrong magnetic order, or give one to a crystal that really has none."], "caution": "Some of these results are doubtful; see the notes after them.", "structure": {"cell": {"a": 14.337, "b": 5.857, "c": 8.496, "beta": 109.28}, "sites": [["K", "2a", 0, 0, 0], ["K", "4i", 0.3031, 0, 0.1849], ["K", "4i", 0.3251, 0, 0.6546], ["U", "2c", 0, 0, 0.5], ["S", "2d", 0, 0.5, 0.5], ["S", "4i", 0.1324, 0, 0.3549], ["S", "4i", 0.14, 0, 0.7921]], "relaxed_in": "r²SCAN+rVV10", "starting_structure": "a calculated one from the Alexandria database"}, "values": {"sites": {"K1": {"Vzz_1e21_V_per_m2": 6.17, "asymmetry": 0.54, "Vzz_axis": "along b", "isotope": "39K", "quadrupole_coupling_size_MHz": 8.99, "highest_NQR_line_MHz": 4.71}, "K2": {"Vzz_1e21_V_per_m2": 2.72, "asymmetry": 0.77, "Vzz_axis": "at 82° to its shortest bond (to S)", "isotope": "39K", "quadrupole_coupling_size_MHz": 3.97, "highest_NQR_line_MHz": 2.17}, "K3": {"Vzz_1e21_V_per_m2": 3.32, "asymmetry": 0.26, "Vzz_axis": "at 90° to its shortest bond (to S)", "isotope": "39K", "quadrupole_coupling_size_MHz": 4.84, "highest_NQR_line_MHz": 2.45}, "U": {"Vzz_1e21_V_per_m2": null}, "S1": {"Vzz_1e21_V_per_m2": 4.71, "asymmetry": 0.13, "isotope": "33S", "quadrupole_coupling_size_MHz": 7.9, "highest_NQR_line_MHz": 3.96}, "S2": {"Vzz_1e21_V_per_m2": -1.59, "asymmetry": 1.0, "isotope": "33S", "quadrupole_coupling_size_MHz": 2.66, "highest_NQR_line_MHz": 1.53}, "S3": {"Vzz_1e21_V_per_m2": 1.88, "asymmetry": 0.52, "isotope": "33S", "quadrupole_coupling_size_MHz": 3.15, "highest_NQR_line_MHz": 1.64}}}, "ground_state": {"method": "r²SCAN+rVV10", "program": "dft", "energy_above_hull_meV_per_atom": 42, "magnetic_order": "antiferromagnetic"}, "notes_on_the_results": {"notes": ["In 10²¹ V/m², Vzz comes out as +42.3 (asymmetry 0.17) at U. That isn't given as a value, since the f shell may be partly filled, and this calculation can't be relied on for which of its orbitals are filled.", "Where the asymmetry is near 1, Vzz's sign and axis say little."]}, "run_times": {"this_property": ["r²SCAN+rVV10 single point with electric field gradients (22 atoms, 60 k-points, spin-polarised): 55 s on 16 vCPUs (Intel Xeon)."]}}